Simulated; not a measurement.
{"formula": "MgNiAs2O7", "space_group": "P2_1/c", "property": "effective masses", "method": {"name": "r²SCAN+U without spin–orbit coupling or phonons, as the bare bands' conductivity masses, averaged over each edge's carriers at 300 K", "program": "The DFT code and BoltzTraP2 26.3.1"}, "notes": ["A carrier's mass is the harmonic mean over directions.", "The distance to the next band is the least at one k-point, among the states within 0.1 eV of the edge.", "The moments are held in their order, which a real crystal may have lost at 300 K. Another order, even of nearly the same energy, can halve or double a heavy mass.", "Values are capped at 50 mₑ. A heavier mass is only rough, and the interpolation's noise can make it far too light.", "These masses can depend strongly on the U, and with the same U two codes differed by a quarter in one of our tests. Real carriers in such a crystal may hop as small polarons, which are left out.", "Coordinates of k are in the reciprocal axes of the conventional cell.", "The remaining notes are on the crystal's structure and ground state.", "In our tests on oxides of divalent Mn or Ni, the gap in r²SCAN with a U was mostly too narrow, by up to 1.8 eV.", "r²SCAN+U can choose the wrong magnetic order, or give one to a crystal that really has none."], "caution": "Some of these results are doubtful; see the notes after them.", "values": {"electron_mass_mₑ": 0.47, "electron_masses_by_direction_mₑ": {"at 9° from the normal to the ab plane": 0.45, "across that direction": 0.49}, "electron_density_of_states_mass_mₑ": 0.45, "effective_density_of_conduction_states_at_300_K_per_cm3": 7.7e+18, "conduction_bottom_at": "Γ", "distance_to_the_next_conduction_band_of_its_spin_eV": 0.28, "hole_mass_mₑ": 17, "hole_masses_by_direction_mₑ": {"along b": 11, "at 13° from a": 13, "at 13° from the normal to the ab plane": "over 50"}, "hole_density_of_states_mass_mₑ": 16, "effective_density_of_valence_states_at_300_K_per_cm3": 1.5e+21, "valence_top_at": "near k = (0.37, 0.5, 0.25)", "distance_to_the_next_valence_band_of_its_spin_eV": 0.0}, "structure": {"cell": {"a": 7.17, "b": 8.498, "c": 9.542, "beta": 114.28}, "sites": [["Mg", "4e", 0.234, 0.0686, 0.1115], ["Ni", "4e", 0.3105, 0.0648, 0.6784], ["As", "4e", 0.0501, 0.7346, 0.7357], ["As", "4e", 0.474, 0.7234, 0.037], ["O", "4e", 0.0187, 0.5941, 0.6054], ["O", "4e", 0.1486, 0.2456, 0.7143], ["O", "4e", 0.117, 0.5931, 0.1917], ["O", "4e", 0.2371, 0.6596, 0.9064], ["O", "4e", 0.3697, 0.239, 0.5537], ["O", "4e", 0.4498, 0.6029, 0.6121], ["O", "4e", 0.4757, 0.0749, 0.3376]], "relaxed_in": "r²SCAN+U (U = 2.4 eV on Ni)", "starting_structure": "a calculated one from the Materials Project"}, "ground_state": {"method": "r²SCAN+U", "program": "dft", "energy_above_hull_meV_per_atom": 14, "magnetic_order": "antiferromagnetic"}, "notes_on_the_results": {"notes": ["Holes, whose edge lies at a point near k = (0.37, 0.5, 0.25): 11.1 mₑ along b, 13.4 at 13° from a and 63 at 13° from the normal to the ab plane, with a harmonic mean of 16.6. Their density-of-states mass, with all bands and valleys, is 15.6 mₑ. At the edge's own wavevector, the next band of its spin lies 0.06 eV lower. Among the states within 0.1 eV of the edge, that vertical distance falls to zero.", "HSE06 puts the valence top near k = (0.33, 0.5, −0.33), so the holes' masses may differ from these."], "on_the_method": {"known_error": "We have no test on magnets or on bands as narrow as its holes', whose masses depend strongly on the functional and the U, and whose real carriers often hop as small polarons."}}, "run_times": {"this_property": ["r²SCAN+U single point with band energies, 8 runs (44 atoms, 72 k-points, spin-polarised): from 76 s (bands at 1 k-point) to 6.0 min (bands at 227 k-points) on 16 vCPUs (AMD EPYC), summing to 31 min.", "BoltzTraP2, band interpolation and Boltzmann transport (44 atoms, 22 bands, 322 irreducible k-points): 7 s on 4 vCPUs (Intel Xeon).", "Together these used 8.4 vCPU-hours."]}}